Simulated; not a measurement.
{"formula": "Nb2CAs", "space_group": "P6_3/mmc", "property": "the optical frequencies, with the atoms that move in each", "method": {"name": "lattice dynamics at Γ, starting from the crystal as relaxed in r²SCAN+D3", "program": "our DFT code", "run_in": "r²SCAN+D3", "as_run": ["Our DFT code calculated the vibrations at Γ by perturbation theory in r²SCAN+D3, for the relaxed crystal."], "in_general": "The harmonic frequencies at the zone centre of the primitive cell are calculated in the ground state's own method and magnetic order, for a metal or an insulator. They leave out the longitudinal shift, anharmonicity and the rest of the zone, so they can't show that a crystal is stable. Against 15 or more crystals' measurements, r²SCAN's and HSE06's highest frequency was typically 2 or 3% off, more if soft. Our DFT code gives the force constants, or VASP the forces on displaced atoms, from which our own scripts take them. The scripts impose the crystal's symmetry and the acoustic sum rule, and find the modes."}, "notes": ["Our DFT code calculated the vibrations at Γ by perturbation theory in r²SCAN+D3, for the relaxed crystal."], "structure": {"cell": {"a": 3.326, "c": 11.841}, "sites": [["Nb", "4f", "1/3", "2/3", 0.5946], ["C", "2a", 0, 0, 0], ["As", "2c", "1/3", "2/3", 0.25]], "relaxed_in": "r²SCAN+D3", "starting_structure": "a calculated one from the Materials Project"}, "values": {"lowest_optical_vibration_at_Γ_in_cm⁻¹": 116, "highest_vibration_at_Γ_without_the_longitudinal_shift_in_cm⁻¹": 611}, "notes_on_the_results": {"notes": ["Optical vibrations at Γ in cm⁻¹, each with the element that has the largest share of its kinetic energy: 116 (×2, 94% Nb), 135 (×2, 65% As), 160 (97% Nb), 195 (58% As), 199 (×2, 100% Nb), 209 (×2, 72% As), 240 (×2, 65% Nb), 260 (71% As), 282 (100% Nb), 291 (58% Nb), 538 (96% C), 541 (97% C), 603 (×2, 94% C), 611 (×2, 94% C).", "Each element's frequency in cm⁻¹, if one of its atoms moved in every primitive cell, all in step, with the other atoms held, as a root mean square over sites and directions: Nb 205, C 570 and As 199. That leaves out the forces between an atom and its own copies, the nearest 3.3 Å away, so an atom that moved alone could be far faster. The root mean square of all the frequencies at Γ, with the three acoustic ones as zero, is 335 cm⁻¹."]}, "run_times": {"this_calculation": ["Our DFT code, r²SCAN+D3 DFPT Γ-point phonons with their ground state (8 atoms, 1,125 k-points): 4.9 min on 16 vCPUs (Intel Xeon)."]}}